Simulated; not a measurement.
{"material": "AlN with Ca on 8.33% of the cation sites and Ti on 8.33% of the cation sites, as a (0001) film at +3% biaxial strain", "wanted": "its permittivity, stiffness and piezoelectric constants", "series": ["AlN with 4 X on cation sites and 4 Ti on cation sites, in a cell of 48 formula units, as a film at +3% strain: the element X changes", "AlN with 4 Ca on cation sites and 4 Ti on cation sites, in a cell of 48 formula units, as a film: the strain changes", "AlN with 4 Ca on cation sites and 4 X on cation sites, in a cell of 48 formula units, as a film at +3% strain: the element X changes", "AlN with n Ca on cation sites and n Ti on cation sites, in a cell of 48 formula units, as a film at +3% strain: the number n changes"], "method": "Plane-wave PAW DFT in our DFT code, at 0 K, in a neutral periodic cell of 48 formula units, Al40Ca4Ti4N48, with a smooth cutoff centred at 570 eV (510 in HSE06). Structures were searched with the learned potential PET-MAD, and relaxed on the forces of r²SCAN+rVV10. The cations are in one fixed quasi-random arrangement. The film is a bulk cell with no surfaces, whose plane is held at this strain from the same composition's stress-free wurtzite phase (positive is tensile). Its height is free. Values in r²SCAN, PBEsol and LDA are each relaxed again in that functional, on its own lattice. Gaps are between the last filled and the first empty level on four k-points that include Γ, after a search for lower electronic states, and HSE06's are on the r²SCAN+rVV10 structures. Optical permittivities and Born charges are by perturbation theory, on k-points that our DFT code refines. The ions' harmonic response, the stiffness and the Berry phases are by finite differences on the k-point (¼, ¼, ¼).", "definitions": "Permittivities are relative and at fixed strain, stiffnesses are at fixed field, and piezoelectric constants are the proper ones. All are those of one domain, with no part from moving walls, hopping defects or a change of phase. Axis 3 is c, from a cation to the anion that it bonds along c, and the tensors are averaged about it. d33f = e33/C33 and e31f = e31 − e33·C13/C33 are a clamped film's, kt² = e33²/(e33² + ε₀·ε33·C33), and the sound speed is the longitudinal one at open circuit. Stiffnesses are the slopes of the stress in the strained state, and C13 is that of σ3. The effective polar frequency is that at which one vibration with all the Born charges' strength would give the ions' part of the permittivity. The shifts are means along axis 3, for a field or a strain along it, and linearity is tested only there. Coordinations are Hoppe's effective ones.", "known_errors": ["Mean errors of r²SCAN+rVV10 against measurements at room temperature, with marks that were set beforehand: undoped wurtzites' stiffness, 5% on 15 values (mark 10%); undoped wurtzites' piezoelectric constants, 17% on 6 values (mark 20%); undoped wurtzites' static permittivity, 8% on 5 values (mark 15%); AlScN's stiffness, 5% on 14 values (mark 10%) and 8% on 6 changes with doping (mark 50%); AlScN's piezoelectric constants e, 10% on 11 values (mark 20%) and 22% on 2 changes with doping (mark 50%); AlScN's piezoelectric constants d, 13% on 7 values (mark 30%); d33 in wurtzite alloys other than AlScN, 57% on 4 values (mark 30%), which misses; their gain in d33, 37% on 6 changes with doping (mark 50%); AlN alloys' coupling, 36% on 7 values (mark 30%) and 65% on 2 changes with doping (mark 50%), which misses; AlN alloys' sound speed, 6% on 5 values (mark 7%) and 20% on 3 changes with doping (mark 50%); AlN alloys' static permittivity, 19% on 8 values (mark 20%); wurtzites' optical permittivity, 12% on 11 values (mark 10%) and 37% on 5 changes with doping (mark 50%), which misses.", "For AlN and its alloys alone, the sizes were off by these amounts: static permittivity −35 to +15% (9 values); constants e −13 to +24% (14 values); constants d −22 to +28% (9 values); coupling −4 to +94% (7 values); stiffness −16 to +14% (19 values); optical permittivity −6 to −3% (3 values).", "Most alloys' measured values are films' or resonators', and laboratories differ by up to about half, so that error may not all be the method's. Strained films, GaN's piezoelectric constants and hosts other than AlN, GaN and ZnO weren't checked against measurements.", "Against denser k-meshes, in three alloys, the semilocal permittivities, stiffnesses and e33 moved by 0.2% at most, and the shears' e by under 2%.", "In 8 polar cells VASP, along our DFT code's patterns of shifts, differed on average by 12.6% in the ions' part of ε33, 1.2% in e33 and 0.3% in C33.", "In 12 nitride alloys, the standard deviation between two or three quasi-random arrangements was 0 to 8% in e33, 1 to 12% in d33f and 0 to 5% in ε33."], "phases": {"wurtzite": {"static_permittivity_33": {"r²SCAN+rVV10": 12.28, "r²SCAN": 12.28, "PBEsol": 13.41, "LDA": 13.14}, "static_permittivity_11": {"r²SCAN+rVV10": 9.64, "r²SCAN": 9.7, "PBEsol": 10.24, "LDA": 9.99}, "optical_permittivity_33": {"r²SCAN+rVV10": 5.07, "r²SCAN": 5.04, "PBEsol": 5.59, "LDA": 5.5}, "optical_permittivity_11": {"r²SCAN+rVV10": 4.8, "r²SCAN": 4.78, "PBEsol": 5.24, "LDA": 5.17}, "e33_C_per_m2": {"r²SCAN+rVV10": 2.47, "r²SCAN": 2.4, "PBEsol": 2.67, "LDA": 2.79}, "e31_C_per_m2": {"r²SCAN+rVV10": -0.41, "r²SCAN": -0.37, "PBEsol": -0.47, "LDA": -0.52}, "e15_C_per_m2": {"r²SCAN+rVV10": -0.12, "r²SCAN": -0.1, "PBEsol": -0.14, "LDA": -0.16}, "d33f_pm_per_V": {"r²SCAN+rVV10": 11.22, "r²SCAN": 10.76, "PBEsol": 13.85, "LDA": 14.11}, "e31f_C_per_m2": {"r²SCAN+rVV10": -1.67, "r²SCAN": -1.55, "PBEsol": -2.02, "LDA": -2.2}, "thickness_coupling_kt2_percent": {"r²SCAN+rVV10": 20.3, "r²SCAN": 19.2, "PBEsol": 23.8, "LDA": 25.3}, "C33_GPa": {"r²SCAN+rVV10": 220, "r²SCAN": 223, "PBEsol": 193, "LDA": 198}, "C11_GPa": {"r²SCAN+rVV10": 298, "r²SCAN": 296, "PBEsol": 280, "LDA": 295}, "C12_GPa": {"r²SCAN+rVV10": 108, "r²SCAN": 105, "PBEsol": 107, "LDA": 116}, "C13_GPa": {"r²SCAN+rVV10": 112, "r²SCAN": 110, "PBEsol": 112, "LDA": 120}, "C44_GPa": {"r²SCAN+rVV10": 116, "r²SCAN": 116, "PBEsol": 108, "LDA": 113}, "sound_speed_along_c_km_per_s": {"r²SCAN+rVV10": 9.29, "r²SCAN": 9.3, "PBEsol": 8.9, "LDA": 8.99}, "gap_eV": {"r²SCAN+rVV10": 1.96, "r²SCAN": 1.96, "PBEsol": 1.71, "LDA": 1.68, "HSE06": 2.94}, "lattice_constants_A": {"r²SCAN+rVV10": [3.275, 4.89], "r²SCAN": [3.279, 4.902], "PBEsol": [3.283, 4.877], "LDA": [3.257, 4.83]}, "what_explains_them_in_r²SCAN+rVV10": {"c_over_a": 1.493, "mean_u": 0.3968, "least_and_most_buckling_of_a_column_A": [0.24, 0.59], "volume_per_cation_site_A3": 22.71, "density_g_per_cm3": 3.204, "by_element": {"Al": {"coordination": 3.9, "bond_A": 1.92, "bader_charge_e": 2.49, "born_charge_11_33_e": [2.6, 2.79], "shift_against_N_pm_per_MV_per_cm": 0.29, "shift_against_N_pm_per_percent_of_strain": 1.27}, "Ca": {"coordination": 4.2, "bond_A": 2.28, "bader_charge_e": 1.44, "born_charge_11_33_e": [2.11, 2.39], "shift_against_N_pm_per_MV_per_cm": 0.31, "shift_against_N_pm_per_percent_of_strain": 2.14}, "Ti": {"coordination": 4.0, "bond_A": 1.96, "bader_charge_e": 2.06, "born_charge_11_33_e": [3.45, 4.0], "shift_against_N_pm_per_MV_per_cm": 0.41, "shift_against_N_pm_per_percent_of_strain": 1.78}, "N": {"coordination": 3.7, "bond_A": 1.93, "bader_charge_e": -2.37, "born_charge_11_33_e": [-2.63, -2.85]}}, "mean_stress_in_the_plane_GPa": 10.2, "effective_polar_frequency_11_33_per_cm": [580, 513], "ions'_part_of_the_permittivity_33": {"linear": 7.22, "between fields of ±1 MV/cm": 7.21}, "with_the_ions_clamped": {"e33_C_per_m2": -0.33, "C33_GPa": 375}, "ions'_part_of_e33_C_per_m2": {"linear": 2.8, "between strains of ±0.5%": 2.8}}}}, "changes": {"from": "AlN with Ca on 8.33% of the cation sites and Ti on 8.33% of the cation sites, as a (0001) film at 0% biaxial strain", "the wurtzite phase's static permittivity along c": {"r²SCAN+rVV10": 0.97, "r²SCAN": 0.91, "PBEsol": 1.23, "LDA": 1.26, "methods_agree_on_the_sign": "yes"}, "the wurtzite phase's e33, in C/m²": {"r²SCAN+rVV10": 0.8, "r²SCAN": 0.78, "PBEsol": 0.89, "LDA": 0.92, "methods_agree_on_the_sign": "yes"}, "the wurtzite phase's d33 with its plane clamped, in pm/V": {"r²SCAN+rVV10": 5.6, "r²SCAN": 5.31, "PBEsol": 7.28, "LDA": 7.52, "methods_agree_on_the_sign": "yes"}, "the wurtzite phase's thickness coupling kt², in %": {"r²SCAN+rVV10": 11.7, "r²SCAN": 11.1, "PBEsol": 14.0, "LDA": 14.8, "methods_agree_on_the_sign": "yes"}, "the wurtzite phase's C33, in GPa": {"r²SCAN+rVV10": -78, "r²SCAN": -75, "PBEsol": -79, "LDA": -85, "methods_agree_on_the_sign": "yes"}}, "r²SCAN+rVV10_structure_of_the_wurtzite_phase": {"cell_A": [[9.826, 0.0, 0.0], [0.0, 11.346, 0.0], [0.0, 0.0, 9.78]], "fractional_positions": {"Al": "0.0010 0.9983 0.0008; 0.1649 0.2475 0.9970; 0.0013 0.1643 0.2503; 0.1586 0.4081 0.2513; 0.9968 0.9990 0.5027; 0.1629 0.2517 0.5027; 0.9973 0.1667 0.7503; 0.1595 0.4097 0.7494; 0.0042 0.5012 0.9964; 0.1618 0.7518 0.0048; 0.9994 0.6666 0.2553; 0.1590 0.9205 0.2499; 0.9971 0.5010 0.5058; 0.1517 0.7556 0.5027; 0.9974 0.6689 0.7514; 0.1598 0.9191 0.7573; 0.3302 0.9955 0.9982; 0.5011 0.2552 0.0055; 0.3310 0.1724 0.2456; 0.5027 0.4092 0.2499; 0.4994 0.2461 0.4976; 0.3334 0.1577 0.7560; 0.3296 0.4955 0.0169; 0.4980 0.7476 0.0039; 0.5077 0.9242 0.2551; 0.5122 0.7544 0.5007; 0.4981 0.9140 0.7532; 0.8325 0.2549 0.9947; 0.6668 0.1627 0.2560; 0.6721 0.9975 0.5063; 0.8348 0.2467 0.5013; 0.6658 0.1686 0.7458; 0.8380 0.4200 0.7529; 0.6659 0.5009 0.9998; 0.8421 0.7496 0.9986; 0.8341 0.9232 0.2569; 0.6753 0.5019 0.5021; 0.8378 0.7529 0.5039; 0.6777 0.6719 0.7517; 0.8424 0.9144 0.7504", "Ca": "0.3310 0.0047 0.4905; 0.5028 0.4096 0.7417; 0.3315 0.6683 0.7484; 0.6688 0.0035 0.9812", "Ti": "0.3288 0.6693 0.2375; 0.3262 0.4939 0.4816; 0.8370 0.4142 0.2436; 0.6721 0.6697 0.2447", "N": "0.9965 0.0034 0.1951; 0.1606 0.2495 0.1905; 0.9991 0.1659 0.4452; 0.1477 0.4138 0.4416; 0.9995 0.0056 0.6968; 0.1636 0.2459 0.6995; 0.9965 0.1672 0.9461; 0.1684 0.4159 0.9478; 0.0031 0.5019 0.1942; 0.1588 0.7514 0.2010; 0.9952 0.6616 0.4469; 0.1383 0.9069 0.4361; 0.0012 0.4995 0.7001; 0.1405 0.7634 0.6929; 0.0035 0.6629 0.9489; 0.1635 0.9152 0.9562; 0.3327 0.0010 0.2041; 0.5045 0.2469 0.2000; 0.3283 0.2005 0.4323; 0.5131 0.4173 0.4496; 0.3275 0.9942 0.7225; 0.4954 0.2188 0.6840; 0.3343 0.1683 0.9537; 0.4956 0.4234 0.9790; 0.3281 0.4923 0.2192; 0.5036 0.7534 0.2026; 0.3321 0.6731 0.4441; 0.5253 0.9076 0.4431; 0.3053 0.4847 0.6638; 0.5281 0.7573 0.6893; 0.3294 0.6611 0.9932; 0.4765 0.8990 0.9455; 0.6715 0.0023 0.2125; 0.8340 0.2487 0.1958; 0.6708 0.1664 0.4495; 0.8359 0.4150 0.4398; 0.6732 0.9996 0.7080; 0.8353 0.2553 0.6945; 0.6653 0.2007 0.9347; 0.8368 0.4222 0.9528; 0.6677 0.4993 0.2000; 0.8392 0.7528 0.1982; 0.6745 0.6649 0.4384; 0.8352 0.9158 0.4519; 0.6948 0.5143 0.6910; 0.8375 0.7508 0.6964; 0.6692 0.6671 0.9554; 0.8612 0.9020 0.9398"}}, "run_times": ["one phase's search with PET-MAD, and its r²SCAN+rVV10 relaxations in our DFT code, 2 runs (96 atoms): 167 to 256 s each on 8 vCPUs (AMD EPYC).", "one phase's r²SCAN+rVV10 relaxations in our DFT code as a clamped film, with starts and steps from PET-MAD (96 atoms): 232 s on 8 vCPUs (Intel Xeon).", "r²SCAN+rVV10 relaxations and responses to fields and strains, for 1 phase, in our DFT code (96 atoms): 447 s on 16 vCPUs (AMD EPYC).", "the phases relaxed again in r²SCAN, in our DFT code, with steps from PET-MAD (96 atoms): 74 s on 8 vCPUs (AMD EPYC).", "r²SCAN relaxations and responses to fields and strains, for 1 phase, in our DFT code (96 atoms): 549 s on 16 vCPUs (Intel Xeon).", "the phases relaxed again in PBEsol, in our DFT code, with steps from PET-MAD (96 atoms): 66 s on 8 vCPUs (AMD EPYC).", "PBEsol relaxations and responses to fields and strains, for 1 phase, in our DFT code (96 atoms): 36 s on one H100.", "the phases relaxed again in LDA, in our DFT code, with steps from PET-MAD (96 atoms): 68 s on 8 vCPUs (AMD EPYC).", "LDA relaxations and responses to fields and strains, for 1 phase, in our DFT code (96 atoms): 224 s on 16 vCPUs (AMD EPYC).", "HSE06 single points in our DFT code, with a search for lower electronic states (96 atoms): 11 s on one H100."]}